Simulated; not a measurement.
{"formula": "MgCO3", "space_group": "R-3c", "property": "relaxed structure and ground state", "method": {"name": "MS2", "program": "VASP 6.6.1", "in_general": "The crystal is relaxed with density functional theory in VASP, a plane-wave PAW code, using MS2, a meta-GGA functional, with spin. DFT starts from a learned potential's guess (PET-MAD or PET-OMat) where that lies near the starting structure, and from the starting structure too where the guess goes far. A few collinear magnetic orders are tried wherever a moment survives, and the relaxation keeps the starting symmetry unless such an order lowers it. All this is at 0 K, for perfectly ordered crystals, without zero-point energy, spin–orbit coupling, a Hubbard U or long-range dispersion forces. VASP gives the energies, forces and stresses, and our own optimiser moves the atoms and the cell, with the stress corrected for the finite cutoff. In our tests, runs on one structure settled in states up to 0.17 eV per atom apart, and volumes were up to 8% too small."}, "values": {"volume_Å3_per_atom": 9.25, "density_g_per_cm3": 3.03, "formation_energy_eV_per_atom": -2.083, "band_gap_eV": 5.67, "least_direct_gap_eV": 6.24, "magnetic_order": "none"}, "structure": {"cell": {"a": 4.631, "c": 14.939}, "sites": [["Mg", "6b", 0, 0, 0], ["C", "6a", 0, 0, 0.25], ["O", "18e", 0.2776, 0, 0.25]], "relaxed_in": "MS2", "starting_structure": "a measured one from the Crystallography Open Database", "before_relaxation": {"space_group": "R-3c", "cell": {"a": 4.635, "c": 15.019}, "sites": [["Mg", "6b", 0, 0, 0], ["C", "6a", 0, 0, 0.25], ["O", "18e", 0.2778, 0, 0.25]]}}, "measured": ["Measured at 297 K: a = 4.635 Å and c = 15.019 Å (Markgraf and Reeder, American Mineralogist 70, 590, 1985; COD 9000971). The relaxed volume is 0.7% smaller. In the measured cell, the relaxed fractional coordinates put every atom within 0.01 Å of its measured place."], "notes_on_the_results": {"notes": ["Relaxed MgCO₃: space group R-3c, 10 atoms in the primitive cell, 9.25 Å³ per atom, 3.03 g/cm³", "Neighbours: Mg has 6 O at 2.10 Å [MgO₆ octahedron]. C has 3 O at 1.29 Å. O has 1 C at 1.29 Å and 2 Mg at 2.10 Å. The shortest Mg–Mg distance is 3.65 Å.", "Formation energy: −2.083 eV per atom, from hcp Mg (space group P6_3/mmc), graphite (space group P6_3/mmc) and O₂ molecules.", "Magnetism: no moments survive from a start with parallel spins.", "Band gap (MS2): 5.67 eV, indirect, from a point near k = (0.31, 0.31, 0) to a point near k = (0, 0, 1). The least direct gap is 6.24 eV, at a point near k = (0.02, 0.02, 0.67). Here k is in the reciprocal axes of the conventional cell."]}, "run_times": {"this_calculation": ["VASP, MS2 single point, 2 runs (10 atoms): 32 s (4×4×4 k-mesh, spin-polarised, light settings) and 66 s (245 k-points) on 4 vCPUs.", "The learned potential PET-OMat, finite-difference Hessian to precondition DFT's relaxation (10 atoms): 9 s on 4 vCPUs (AMD EPYC).", "VASP, MS2 relaxation (10 atoms, 4×4×4 k-mesh, 3 steps): 94 s on 4 vCPUs (Intel Xeon).", "VASP, MS2 single point with band energies (10 atoms, 100 k-points, bands at 132 k-points): 3.9 min on 4 vCPUs (Intel Xeon).", "Together these used 29 vCPU-minutes."]}}